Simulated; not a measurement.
{"material": "amorphous Zr₆₃Si₂₂Hf₁₅ oxynitride with 11% N", "family": "amorphous high-κ oxides", "design": {"base": "Zr", "second": "Si", "second_percent": 22, "third": "Hf", "third_percent": 15, "fourth": null, "fourth_percent": 0, "nitrogen": 11}, "nominal_atomic_percent": {"Hf": 5.18, "N": 7.2, "O": 58.27, "Si": 7.6, "Zr": 21.76}, "method": "The learned potential PET-MAD-S 1.6 cooled 6 melts of about 101 atoms (starting temperature 3400 to 3800 K) at 74 to 84 K/ps, with its pressure corrected to DFT's, to 45% of their starting temperature, and then to 300 K in a few ps. r²SCAN+rVV10 then relaxed each glass's atoms and volume at 0 K. Springs kept the hot anions from pairing. So fast a quench leaves more disorder than a real glass has, and the composition may really crystallise or unmix. VASP then calculated the cells in r²SCAN+rVV10 at one k-point, without spin. A cell counts as relaxed if no force is over 0.15 eV/Å. A learned potential proposes how the ions follow a strain or a field, and directions in which it slides are pinned. That can leave one cell's modulus a fifth too high. The moduli are Voigt's averages, an upper bound. Neighbours are counted within 1.32 times the cation's usual distance to its three nearest anions, and their means are over the cations. The mean bond length averages each kind of bond's median. The formation energy is from the elements' crystals and molecules, whose runs had their own cutoff and k-meshes, with no correction. The electrons' responses are plain r²SCAN's. The spectrum is of independent electrons on a finer mesh, with the empty bands raised by HSE06's shift. Tauc's line is fitted where α is 30,000 to 200,000 per cm, and no gap is given where it ends well below the cells' lowest transitions. The index is at 633 nm, from ε∞ in a finite field, with that spectrum's dispersion.", "check_against_measurements": {"summary": "Against measurements on dense films and bulk glasses of oxides and oxynitrides, this method's mean error, and its root-mean-square error in a change, were: density 1% low and 5% (45 cases); Young's modulus 18% low and 21% (29 cases); index 1% high and 3% (34 cases); dielectric constant κ 3% low and 37% (76 cases); Tauc gap 13% low and 23% (31 cases, and 1 with no value). Over amorphous materials of all sorts, they were 1% high and 2% for 50 bond lengths, and 1% high and 13% for 53 coordination numbers. No formation energy or thermal conductivity was compared.", "properties": {"density": {"bar": "met", "least_change_taken_as_resolved": "12%"}, "Young's modulus": {"bar": "missed, with an error in a change of 21% (23% among films), against a bar of 11% and 64% for predicting no change", "least_change_taken_as_resolved": "26%"}, "refractive index": {"bar": "missed, with an error in a change of 4.1% among films, against a bar of 3.5% and 19% for predicting no change", "least_change_taken_as_resolved": "7%"}, "dielectric constant κ": {"bar": "missed, with an error in a change of 37% (45% among films), against a bar of 15% and 90% for predicting no change", "least_change_taken_as_resolved": "57%"}, "Tauc gap": {"bar": "missed, with an error in a change of 23%, against a bar of 9% and 39% for predicting no change", "least_change_taken_as_resolved": "26%"}, "mean bond length": {"bar": "missed, with an error in a change of 2.7% among films, against a bar of 2% and 22% for predicting no change", "least_change_taken_as_resolved": "4%"}, "mean coordination number": {"bar": "missed, with an error in a change of 13% (15% among films), against a bar of 10% and 69% for predicting no change", "least_change_taken_as_resolved": "17%"}}}, "known_limit": "In the comparison with measurements, five of nine films with much La or Zr had a calculated κ of 1.6 to 1.8 times the measured one, though two of LaLuO₃ had a third too little. So a rise in κ that comes from adding either may not be real.", "density_g_per_cm3": {"mean": 5.458, "standard_error": 0.049, "cells": 6}, "youngs_modulus_gpa": {"mean": 119.794, "standard_error": 4.088, "cells": 6}, "refractive_index": {"mean": 2.121, "standard_error": 0.007, "cells": 4}, "static_dielectric_constant": {"mean": 18.694, "standard_error": 0.984, "cells": 4}, "tauc_gap_ev": {"mean": 4.259, "standard_error": 0.122, "cells": 4}, "mean_coordination": {"mean": 5.751, "standard_error": 0.039, "cells": 6}, "mean_bond_length_angstrom": {"mean": 2.062, "standard_error": 0.001, "cells": 6}, "formation_energy_ev_per_atom": {"mean": -3.263, "standard_error": 0.015, "cells": 6}, "reuss_lower_bound_on_youngs_modulus_gpa": 106.806, "neighbours": {"Hf": {"N": {"number": 0.742, "median_distance_angstrom": 2.198}, "O": {"number": 5.645, "median_distance_angstrom": 2.121}}, "N": {"Hf": {"number": 0.523, "median_distance_angstrom": 2.198}, "Si": {"number": 0.841, "median_distance_angstrom": 1.711}, "Zr": {"number": 2.227, "median_distance_angstrom": 2.178}}, "O": {"Hf": {"number": 0.497, "median_distance_angstrom": 2.121}, "Si": {"number": 0.42, "median_distance_angstrom": 1.641}, "Zr": {"number": 2.048, "median_distance_angstrom": 2.131}}, "Si": {"N": {"number": 0.804, "median_distance_angstrom": 1.711}, "O": {"number": 3.217, "median_distance_angstrom": 1.641}}, "Zr": {"N": {"number": 0.742, "median_distance_angstrom": 2.178}, "O": {"number": 5.462, "median_distance_angstrom": 2.131}}}, "spectrum": {"note": "Near and below the gap it includes the defect states that so fast a quench leaves.", "photon_energy_ev": [3.3, 3.8, 4.3, 4.8, 5.3, 5.8, 6.3, 6.8, 7.3], "epsilon_2": [0.0, 0.002, 0.056, 0.348, 0.953, 1.902, 2.982, 4.077, 4.765]}, "notes_on_the_results": {"remarks": ["HSE06's highest filled and lowest empty levels at Γ, which may be a defect's, lie 4.60, 4.29, 3.83, 3.83 eV apart in the cells. It puts the six levels on each side of the gap 0.99 eV further apart, on average, than r²SCAN does.", "Tauc's line is fitted to the cells' mean r²SCAN spectrum of independent electrons, raised by that much, where α is 30,000 to 200,000 cm⁻¹. α first reaches 10,000 cm⁻¹ at 4.45 eV and 100,000 cm⁻¹ at 5.35 eV.", "The cells' own indices are 2.116, 2.117, 2.142, 2.110, and those cells' mean density is 5.498 g/cm³."]}, "run_times": ["melt and quench on the learned potential PET-MAD-S 1.6 (with VASP's single points, to correct its pressure), 6 runs (96 to 104 atoms): 5,183 to 6,110 s each on 4 vCPUs (Intel Xeon).", "r²SCAN+rVV10 relaxation in VASP, 6 runs (96 to 104 atoms): 220 to 741 s each on 16 vCPUs (AMD EPYC, Intel Xeon).", "r²SCAN response to a field in VASP, 4 runs (96 to 104 atoms): 852 to 3,499 s each on 16 vCPUs (AMD EPYC, Intel Xeon).", "r²SCAN+rVV10 force constants in VASP, 4 runs (96 to 104 atoms): 635 to 858 s each on 16 vCPUs (AMD EPYC).", "r²SCAN+rVV10 elastic constants in VASP, 6 runs (96 to 104 atoms): 802 to 991 s each on 16 vCPUs (AMD EPYC, Intel Xeon).", "HSE06 levels in VASP, 4 runs (96 to 104 atoms): 225 to 279 s each on 16 vCPUs (AMD EPYC, Intel Xeon).", "r²SCAN optical spectrum in VASP, 4 runs (96 to 104 atoms): 644 to 1,209 s each on 16 vCPUs (AMD EPYC, Intel Xeon)."]}